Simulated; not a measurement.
{"property": "adsorption energy", "adsorbate": "CCTBA", "adsorbate_name": "dicobalt hexacarbonyl tert-butylacetylene", "adsorbate_formula": "C12H10Co2O6", "surface": "bare RuAl(110)", "series": ["Adsorption of CCTBA on bare silicides and aluminides, changing the compound"], "definition": "The energy of the slab with one adsorbate, less those of the relaxed clean slab and the free adsorbate, so that a negative one means binding. It has no zero-point, thermal or spin–orbit term.", "method": "Plane-wave PAW DFT, with a dipole correction and Gaussian smearing of 0.2 eV, extrapolated to none. r²SCAN+rVV10 relaxed the slabs at a cutoff of 570 eV with a shifted 2×2 mesh, and their energies are single points with a Γ-centred 3×3 mesh. rev-vdW-DF2 and vdW-DF2 each relaxed the lowest structure and its references again, with no search of its own (so a looser form may be lower in it) and with the slab scaled to its own lattice, at 510 eV (570 for vdW-DF2). The free adsorbate is in a box, at Γ with 0.01 eV of smearing, relaxed from a conformer that the learned potential OrbMol chose. The DFT code's cutoffs are the middle of a smooth edge, and its single points have its search for lower electronic states. The slab's runs have no spin, though r²SCAN+rVV10 would lower the clean one's free energy at this smearing by 0.04 eV by making it magnetic, which is probably an artefact.", "slab": "The slab was cut from the bulk crystal, with 4 atomic layers. The lowest 2 are held at the bulk's places. Its cell has 32 Ru and 32 Al, and one adsorbate on one side, which is 1.00 per nm².", "search": "The learned potential PET-MAD with D3 and another learned potential proposed poses from 240 starts and 64 further moves. DFT took a few steps in 17 trials, and went on to relax 6. The search was for the whole molecule, and didn't look for its reactions, whose products may lie much lower. A further search with PET-MAD, from 80 more starts, let the molecule's ligands slip on its metal, and DFT's trials include its best whole poses. Starts were put in contact, so a barrier may lie between the gas and a structure here.", "known_errors": "Against 16 measured energies of NH₃ and small organic molecules on Cu, Ag, Au and Pt, r²SCAN+rVV10 failed our check. It missed them by 0.22 eV on average (31% of their mean), always binding too strongly, and changes between like cases by 0.22 eV (42%). The other methods' errors in the energies were 11% in rev-vdW-DF2, 34% in vdW-DF2 and 55% in RPBE (4 cases). None of those adsorbates had Co. Against the RPA on its own structures, on Cu, Ru, Mo and TiN, r²SCAN+rVV10 bound molecules more strongly by 0.42 eV on average (44%, in 38 cases), and atoms and radicals by 0.45 eV (12%, in 17). rev-vdW-DF2 did so by 21% and 13%. In 70 random cases, two searches that were at least as thorough as this one differed by over 0.05 eV in five (by up to 1.2 eV, or about 50%), and in a sixth only one of them found a minimum with the molecule whole. So a lower structure is missed in a few per cent or more. In 25 cases, 1.3 to 2 times the area moved the energy by 0.02 eV on average (1%), and 0.19 at most. On ten metallic faces two more held layers moved CO's and O's energies by 0.06 eV on average (2%), and by 0.13 at most.", "notes": ["A ligand has slipped or loosened, so that 7 of the molecule's 10 Co–C bonds are still near a normal length."], "doubts": ["Some of these results are doubtful; see the notes after them."], "adsorption_energy_eV": {"r²SCAN+rVV10": -6.48, "rev-vdW-DF2": -5.75, "vdW-DF2": -2.4}, "agreement": "The 3 functionals agree on the sign. They span 4.08 eV, or 63% of r²SCAN+rVV10's value.", "lower_product_from_another_start": {"about": "So in r²SCAN+rVV10 the whole adsorbate is at best metastable. The barrier to this wasn't calculated and may be high, and other products may lie lower.", "binding": "It is split into C10H9Co2O4 (bonded to the surface's Al and Ru), 2 × CO (bonded to the surface's Ru) and H (bonded to the surface's Ru). Within the adsorbate 1 C–H and 2 Co–C bonds opened.", "energy_from_the_same_zero_eV": {"r²SCAN+rVV10": -8.09, "rev-vdW-DF2": -7.25, "vdW-DF2": -4.38}}, "in_r²SCAN+rVV10": {"geometry": {"about": "A bond here is a distance within 0.4 Å of the sum of two covalent radii, or 0.3 Å with H.", "binding": "3 of its C are each bonded to 1 Ru of the surface; 2 of its C are each bonded to 1 Al and 2 Ru of the surface; 1 of its Co is bonded to 1 Al and 1 Ru of the surface; 1 of its Co is bonded to 2 Al of the surface; 2 of its O are each bonded to 1 Ru of the surface; 1 of its C is bonded to 1 Al of the surface; 1 of its H is bonded to 1 Ru of the surface. Within the adsorbate 2 Co–C bonds opened.", "bonds_to_the_surface": {"adsorbate C (which had bonds to 2 C and 2 Co) to surface Ru": {"ang": [1.93], "bond_index_ICOBI": [0.89]}, "adsorbate C (which had bonds to 1 Co and 1 O) to surface Ru": {"ang": [1.98, 2.01, 2.04, 2.08, 2.25, 2.28], "bond_index_ICOBI": [0.73, 0.69, 0.59, 0.57, 0.3, 0.25]}, "adsorbate Co (which had bonds to 5 C and 1 Co) to surface Ru": {"ang": [2.53], "bond_index_ICOBI": [0.2]}, "adsorbate Co (which had bonds to 5 C and 1 Co) to surface Al": {"ang": [2.51, 2.56, 2.62], "bond_index_ICOBI": [0.14, 0.17, 0.14]}, "adsorbate O (which had bonds to 1 C) to surface Ru": {"ang": [2.22, 2.26], "bond_index_ICOBI": [0.27, 0.26]}, "adsorbate C (which had bonds to 1 C, 1 H and 2 Co) to surface Al": {"ang": [2.17], "bond_index_ICOBI": [0.52]}, "adsorbate H (which had bonds to 1 C) to surface Ru": {"ang": [1.98], "bond_index_ICOBI": [0.07]}, "adsorbate C (which had bonds to 1 Co and 1 O) to surface Al": {"ang": [2.26, 2.37], "bond_index_ICOBI": [0.34, 0.29]}}, "height_of_its_lowest_C_over_the_outermost_Al_and_Ru_ang": 1.55, "its_most_changed_bonds_free_and_adsorbed_ang": {"Co–C": [[1.966, 3.597], [1.965, 3.08], [1.944, 2.216], [1.94, 2.188]], "Co–Co": [[2.445, 2.603]], "C–O": [[1.143, 1.235], [1.142, 1.233], [1.144, 1.204], [1.141, 1.183]]}, "largest_move_in_the_slab_but_for_H_ang": {"Ru": 0.35}, "shortest_distance_to_its_periodic_images_ang": 2.46}, "parts_of_the_energy_eV": {"straining_the_slab": 0.88, "straining_the_adsorbate": 8.22, "between_its_periodic_images_without_the_slab": -0.15, "joining_the_two_in_those_shapes": -15.43}, "rVV10's_term_within_the_whole_eV": -1.51, "bader_charges_e": {"net_on_the_adsorbate's_atoms": -2.78, "at_its_closest_bonds_before_and_after": {"adsorbate C (which had bonds to 2 C and 2 Co)": [-0.28, -0.23], "adsorbate O (which had bonds to 1 C)": [-1.19, -1.15], "adsorbate Co (which had bonds to 5 C and 1 Co)": [0.66, 0.45], "adsorbate C (which had bonds to 1 C, 1 H and 2 Co)": [-0.32, -0.74]}}, "dipole_of_the_free_adsorbate_debye": 2.81, "work_function_clean_and_covered_eV": [4.82, 5.13], "d_band_centre_of_the_clean_site_from_the_fermi_level_eV": {"Ru": -0.92}, "other_relaxed_structures": [{"binding": "3 of its C are each bonded to 1 Al and 2 Ru of the surface; 1 of its Co is bonded to 2 Al and 1 Ru of the surface; 3 of its O are each bonded to 1 Ru of the surface.", "closest_bonds": ["adsorbate C (which had bonds to 1 Co and 1 O) to surface Ru, 1.97 Å", "adsorbate C (which had bonds to 1 Co and 1 O) to surface Ru, 2.06 Å"], "energy_from_the_same_zero_eV": -4.23}, {"binding": "3 of its C are each bonded to 1 Al and 2 Ru of the surface; 1 of its Co is bonded to 2 Al of the surface; 3 of its O are each bonded to 1 Ru of the surface.", "closest_bonds": ["adsorbate C (which had bonds to 1 Co and 1 O) to surface Ru, 1.99 Å", "adsorbate C (which had bonds to 1 Co and 1 O) to surface Ru, 2.01 Å"], "energy_from_the_same_zero_eV": -4.1}], "structure": {"about": "In Å, from the slab's nearest atom, with z along the outward normal.", "cell_ang": [[11.907, 0.0, 0.0], [-5.954, 8.42, 0.0], [0.0, 0.0, 30.0]], "adsorbate": ["C 0.77 1.30 3.36", "C 1.13 -0.16 2.99", "C 2.61 -0.24 2.59", "C 0.92 -1.04 4.22", "C 0.25 -0.55 1.83", "C -0.97 -1.23 1.73", "Co -3.07 -1.95 1.82", "C -3.52 -2.05 3.51", "O -3.87 -2.11 4.59", "C -4.24 -3.48 1.45", "O -5.18 -3.91 2.11", "C -4.20 -0.47 1.42", "O -5.18 -0.01 2.02", "Co -0.91 -3.40 2.01", "C 0.89 -3.87 1.67", "O 1.96 -3.92 2.23", "C -0.90 -3.50 3.75", "O -0.91 -3.67 4.88", "C -1.98 -4.92 1.95", "O -2.22 -5.82 2.69", "H 1.37 1.60 4.21", "H -0.29 1.38 3.62", "H 0.96 1.99 2.54", "H 2.84 0.50 1.78", "H 3.25 0.11 3.40", "H 2.90 -1.27 2.35", "H -0.13 -1.03 4.54", "H 1.22 -2.07 4.02", "H 1.52 -0.66 5.04", "H -1.71 -0.76 2.44"], "nearest_atoms_of_the_slab": ["Ru 0.00 0.00 0.00", "Ru 0.16 -4.26 -0.12", "Ru 3.05 -0.06 -0.11", "Ru -2.91 0.04 -0.03", "Ru -2.83 -4.23 0.18", "Al -1.38 -2.16 -0.18", "Ru -5.83 0.02 -0.11", "Ru -5.74 -4.19 -0.06", "Al -4.39 -2.07 -0.31", "Ru 3.06 -4.17 -0.10", "Al -1.41 -6.39 -0.20", "Al 1.56 -2.09 -0.28", "Al 1.59 2.05 -0.18", "Al -4.33 2.12 -0.24", "Al 4.59 -2.12 -0.20", "Al -1.40 2.19 -0.13", "Al -4.36 0.02 -2.23", "Al -4.36 -4.21 -2.23"]}}, "as_the_other_functionals_relaxed_it": {"rev-vdW-DF2": {"lattice_longer_by_percent": 0.5, "binding": "3 of its C are each bonded to 1 Ru of the surface; 1 of its C is bonded to 2 Ru of the surface; 1 of its C is bonded to 1 Al and 2 Ru of the surface; 1 of its Co is bonded to 1 Al and 1 Ru of the surface; 1 of its Co is bonded to 2 Al of the surface; 2 of its O are each bonded to 1 Ru of the surface; 1 of its C is bonded to 1 Al of the surface; 1 of its H is bonded to 1 Ru of the surface. Within the adsorbate 2 Co–C bonds opened.", "bond_from_its_C_to_Ru_ang": 1.95}, "vdW-DF2": {"lattice_longer_by_percent": 2.7, "binding": "3 of its C are each bonded to 1 Ru of the surface; 2 of its C are each bonded to 2 Ru of the surface; 1 of its Co is bonded to 2 Al of the surface; 1 of its Co is bonded to 1 Al of the surface; 1 of its C is bonded to 1 Al of the surface; 2 of its O are each bonded to 1 Ru of the surface. Within the adsorbate 3 Co–C bonds opened.", "bond_from_its_C_to_Ru_ang": 2.0}}, "orbital_levels_from_the_vacuum_eV": {"about": "An empty level within 1.2 eV of the vacuum is left out.", "r²SCAN+rVV10": {"free_adsorbate": {"highest_filled": -6.08, "lowest_empty": -3.33}}}, "notes_on_the_results": {"doubts": ["It counts as whole, but has 2 Co–C bonds stretched by over 18%, and so has gone part of the way to a reaction."]}, "runs_below": "They are those on the slab with its adsorbate, and any that ran out of memory. The references' had like inputs, and are left out with their warnings. The first steps were stopped after six on purpose, which the DFT code can call a failure.", "run_times": ["relaxations with a learned potential, and not DFT (94 atoms): 45 s on one shared H100.", "search for poses with the learned potential PET-MAD-S 1.6.0 and D3, 2 runs (94 atoms): 1,229 to 1,249 s each on 16 vCPUs (AMD EPYC).", "r²SCAN+rVV10 first steps from several poses in the DFT code, 5 runs (94 atoms): 512 to 1,843 s each on 8 vCPUs (AMD EPYC, Intel Xeon).", "r²SCAN+rVV10 relaxation, 7 runs (94 atoms): 91 to 1,392 s each on 8 vCPUs (AMD EPYC, Intel Xeon).", "r²SCAN+rVV10 single point, 4 runs (94 atoms): 465 to 705 s each on 8 vCPUs (AMD EPYC, Intel Xeon).", "rev-vdW-DF2 relaxation, 2 runs (94 atoms): 462 to 1,511 s each on 8 vCPUs (Intel Xeon).", "rev-vdW-DF2 single point, 2 runs (94 atoms): 79 to 122 s each on 8 vCPUs (AMD EPYC, Intel Xeon).", "vdW-DF2 relaxation, 2 runs (94 atoms): 341 to 917 s each on 8 vCPUs (AMD EPYC, Intel Xeon).", "vdW-DF2 single point, 2 runs (94 atoms): 101 to 227 s each on 8 vCPUs (AMD EPYC, Intel Xeon)."]}